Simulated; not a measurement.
{"material": "amorphous Si₅₁H₄₉ at 1.882 g/cm³", "family": "covalent amorphous films", "design": {"base": "Si", "second": "H", "second_percent": 49, "third": null, "third_percent": 0, "fourth": null, "fourth_percent": 0, "packing": 93}, "nominal_atomic_percent": {"H": 49.0, "Si": 51.0}, "method": "One cell of this glass, which learned potentials quenched from the melt and DFT then relaxed. One cell's values scatter about the glass's. Springs hindered gas molecules from forming while it was hot, and where there is Si they also hinder any O from bonding to C or H. The density is an input. So fast a quench leaves far more dangling bonds than a real film has, and the composition may really crystallise or unmix. VASP then calculated the cells in r²SCAN+rVV10 at one k-point, without spin. A cell counts as relaxed if no force is over 0.15 eV/Å. A learned potential proposes how the ions follow a strain or a field, and directions in which it slides are pinned. That can leave one cell's modulus a fifth too high. The moduli are Voigt's averages, an upper bound. Neighbours are counted within 0.4 Å of the sum of their covalent radii but not across four-membered rings, and their means are over the atoms other than hydrogen. The mean bond length averages each kind of bond's median, and leaves out bonds to hydrogen. The formation energy is from the elements' crystals and molecules, whose runs had their own cutoff and k-meshes, with no correction. The electrons' responses are plain r²SCAN's. The spectrum is of independent electrons on a finer mesh, with the empty bands raised by HSE06's shift. The index is at 633 nm, from ε∞ in a finite field, with that spectrum's dispersion. A defect's absorption can pull a cell's index below √ε∞.", "check_against_measurements": {"summary": "Against measurements on deposited films, at their measured densities, this method's mean error, and its root-mean-square error in a change, were: Young's modulus 15% high and 31% (9 cases, and 4 with no value); index 31% high and 76% (10 cases, and 7 with no value); dielectric constant κ 4% low and 23% (13 cases, and 1 with no value). Over amorphous materials of all sorts, they were 1% high and 2% for 50 bond lengths, and 1% high and 13% for 53 coordination numbers. The index did no better than predicting no change. No formation energy or thermal conductivity was compared.", "properties": {"Young's modulus": {"bar": "missed, with an error in a change of 31%, against a bar of 22% and 143% for predicting no change", "least_change_taken_as_resolved": "37%"}, "dielectric constant κ": {"bar": "missed, with an error in a change of 23%, against a bar of 15% and 40% for predicting no change", "least_change_taken_as_resolved": "27%"}, "mean bond length": {"bar": "missed, with an error in a change of 2.7% among films, against a bar of 2% and 22% for predicting no change", "least_change_taken_as_resolved": "4%"}, "mean coordination number": {"bar": "missed, with an error in a change of 13% (15% among films), against a bar of 10% and 69% for predicting no change", "least_change_taken_as_resolved": "17%"}}, "failed": {"refractive index": "an error in a change of 76%, against a bar of 3.5% and 18% for predicting no change"}}, "atoms_in_the_cell": {"H": 74, "Si": 77}, "density_g_per_cm3": 1.882, "youngs_modulus_gpa": 58.606, "mean_coordination": 4.0, "mean_bond_length_angstrom": 2.33, "formation_energy_ev_per_atom": 0.163, "pressure_gpa": 3.082, "bulk_modulus_gpa": 45.342, "shear_modulus_gpa": 22.811, "failures": [], "structure_from_the_learned_potential": {"cubic_cell_side_angstrom": 12.544, "positions_angstrom": {"H": [[11.59, 2.218, 1.891], [12.251, 9.727, 10.319], [3.758, 8.062, 1.196], [11.146, 3.497, 3.803], [0.424, 11.769, 3.521], [9.877, 0.628, 4.802], [2.9, 2.903, 3.889], [6.374, 7.002, 1.52], [2.221, 11.415, 5.657], [6.071, 3.462, 7.237], [12.48, 6.703, 2.683], [0.804, 5.928, 4.444], [8.444, 0.247, 0.96], [2.833, 1.215, 5.808], [11.695, 1.185, 4.017], [0.674, 12.366, 9.296], [12.32, 11.545, 11.824], [8.741, 10.608, 2.439], [9.057, 4.104, 2.891], [10.618, 11.506, 3.619], [8.211, 9.89, 11.436], [3.972, 6.644, 2.991], [6.147, 5.591, 3.205], [2.105, 9.831, 3.869], [2.59, 5.06, 5.458], [1.826, 5.337, 2.449], [11.038, 5.418, 7.378], [9.197, 0.676, 6.883], [11.31, 11.543, 9.328], [6.99, 3.641, 4.429], [1.994, 4.619, 11.044], [1.834, 8.076, 2.359], [11.166, 9.859, 5.376], [0.484, 2.557, 5.345], [9.906, 11.408, 12.208], [4.226, 4.272, 2.6], [0.438, 4.887, 8.285], [7.3, 1.388, 11.307], [11.186, 1.917, 8.521], [4.771, 6.044, 1.174], [5.651, 2.667, 2.465], [9.756, 1.84, 2.745], [0.477, 3.36, 9.498], [11.917, 10.622, 1.847], [10.374, 7.559, 3.844], [0.085, 8.83, 3.81], [1.54, 3.583, 6.749], [7.414, 4.531, 1.765], [1.334, 1.76, 8.136], [6.405, 0.53, 1.828], [8.058, 8.149, 2.673], [1.442, 10.442, 8.761], [8.551, 2.577, 0.939], [1.823, 7.118, 0.098], [7.296, 11.144, 1.042], [2.541, 2.928, 9.329], [10.336, 9.17, 3.405], [2.824, 7.776, 4.417], [1.478, 0.889, 11.423], [3.255, 11.878, 3.984], [8.08, 2.172, 8.128], [10.444, 9.416, 1.021], [9.461, 1.104, 11.502], [11.294, 1.439, 6.278], [8.583, 11.798, 10.241], [0.058, 4.715, 11.377], [8.237, 0.072, 3.189], [9.305, 2.556, 9.808], [5.32, 10.639, 6.108], [10.977, 3.807, 0.347], [7.199, 6.418, 4.863], [3.333, 9.646, 5.835], [5.413, 8.414, 3.519], [11.792, 0.651, 10.611]], "Si": [[8.323, 6.539, 5.828], [11.02, 2.577, 7.193], [8.929, 7.078, 12.286], [11.764, 8.811, 0.688], [10.412, 4.618, 3.147], [8.347, 8.618, 10.672], [4.864, 10.851, 11.768], [8.217, 5.189, 7.68], [3.658, 2.015, 12.146], [5.82, 0.776, 4.884], [1.246, 4.211, 1.668], [0.271, 11.779, 2.041], [1.919, 2.282, 2.951], [2.597, 4.107, 12.299], [10.286, 5.484, 8.663], [11.595, 4.921, 1.122], [7.52, 2.413, 5.087], [3.292, 0.964, 1.603], [8.67, 3.005, 7.048], [7.648, 3.689, 0.576], [2.577, 10.106, 11.712], [4.344, 6.975, 10.864], [8.913, 11.824, 7.293], [0.373, 8.105, 2.557], [2.366, 9.447, 9.373], [3.76, 12.397, 8.383], [6.959, 5.371, 9.605], [0.082, 1.37, 11.605], [12.238, 3.438, 10.741], [0.507, 1.3, 4.567], [9.667, 0.246, 0.14], [5.648, 3.505, 9.957], [3.155, 10.62, 3.198], [12.122, 10.112, 6.488], [4.61, 3.353, 6.945], [10.044, 3.777, 10.205], [4.464, 0.391, 10.635], [10.347, 6.334, 4.673], [12.462, 6.12, 5.624], [6.268, 10.081, 1.036], [11.426, 7.167, 9.813], [6.501, 1.306, 10.048], [4.356, 10.099, 8.282], [3.017, 7.995, 12.457], [7.445, 7.992, 1.324], [0.719, 8.043, 6.739], [11.216, 6.835, 12.214], [4.577, 5.315, 12.448], [2.835, 8.25, 5.819], [5.933, 8.38, 7.686], [8.969, 1.204, 3.803], [4.267, 6.896, 7.016], [2.389, 11.423, 1.194], [11.649, 0.978, 1.101], [5.333, 9.864, 3.177], [10.717, 10.744, 8.233], [9.614, 10.427, 3.62], [4.697, 5.422, 3.393], [1.133, 7.455, 8.958], [8.336, 10.414, 5.573], [5.363, 1.221, 2.637], [6.009, 10.238, 9.875], [6.323, 7.691, 9.882], [4.177, 1.175, 6.455], [0.928, 12.001, 6.059], [0.215, 4.219, 6.983], [5.591, 3.288, 12.257], [9.782, 8.721, 8.852], [8.206, 8.541, 6.946], [3.599, 3.884, 8.94], [0.223, 10.148, 11.644], [7.54, 11.916, 9.184], [4.073, 5.084, 5.574], [3.147, 6.181, 9.0], [1.485, 0.284, 8.158], [6.215, 11.036, 4.976], [8.442, 5.003, 11.39]]}}, "structure_relaxed_by_dft": {"cubic_cell_side_angstrom": 12.544, "positions_angstrom": {"H": [[11.443, 2.126, 1.904], [11.916, 9.666, 10.528], [3.77, 8.161, 1.268], [11.323, 3.454, 3.91], [0.568, 11.871, 3.498], [9.977, 0.71, 4.717], [2.886, 2.936, 3.956], [6.299, 6.955, 1.224], [2.29, 11.545, 5.765], [6.138, 3.554, 7.244], [12.197, 6.652, 2.698], [0.811, 6.088, 4.448], [8.446, 0.162, 0.904], [2.831, 1.381, 5.822], [11.675, 1.094, 3.935], [0.269, 0.366, 9.091], [12.374, 11.543, 11.86], [8.779, 10.438, 2.415], [9.18, 3.89, 2.994], [10.568, 11.531, 3.59], [8.097, 9.901, 11.339], [4.072, 6.753, 2.996], [6.237, 5.651, 3.179], [2.182, 9.5, 3.586], [2.741, 5.411, 5.616], [1.875, 5.277, 2.461], [11.204, 5.348, 7.488], [9.279, 0.627, 6.717], [11.228, 11.659, 9.381], [6.903, 3.531, 4.52], [2.033, 4.379, 11.019], [1.844, 7.571, 2.518], [11.211, 9.981, 5.397], [0.366, 2.532, 5.312], [9.916, 11.191, 12.267], [4.245, 4.327, 2.858], [0.686, 4.827, 8.159], [7.49, 1.521, 11.009], [11.236, 2.143, 8.538], [4.506, 5.989, 1.262], [5.582, 2.614, 2.627], [9.464, 1.693, 2.586], [0.534, 3.427, 9.473], [11.964, 10.545, 2.031], [10.17, 7.452, 3.728], [0.168, 8.686, 3.911], [1.566, 3.723, 6.307], [7.578, 4.366, 1.894], [1.088, 2.19, 7.783], [6.422, 0.483, 2.026], [7.86, 8.074, 2.65], [0.788, 10.663, 9.066], [8.644, 2.425, 0.872], [1.903, 7.127, 0.083], [7.367, 11.107, 0.85], [2.517, 3.094, 9.191], [10.506, 9.159, 3.454], [2.849, 7.657, 4.543], [1.51, 0.804, 11.475], [3.088, 11.679, 3.996], [8.259, 2.1, 8.161], [10.632, 9.357, 1.079], [9.444, 0.816, 11.347], [11.35, 1.356, 6.373], [8.037, 11.631, 10.063], [0.086, 4.729, 11.418], [8.176, 12.404, 3.4], [9.352, 2.529, 9.88], [5.306, 10.334, 5.997], [11.009, 3.748, 0.328], [7.188, 6.467, 4.971], [3.281, 9.781, 5.544], [5.458, 8.454, 3.349], [11.798, 0.672, 10.65]], "Si": [[8.363, 6.465, 5.887], [11.11, 2.617, 7.128], [9.029, 7.067, 12.339], [11.967, 8.762, 0.771], [10.514, 4.491, 3.198], [8.394, 8.579, 10.728], [4.94, 10.684, 11.344], [8.294, 5.101, 7.724], [3.827, 1.957, 12.309], [5.789, 0.678, 5.085], [1.293, 4.154, 1.67], [0.263, 11.754, 2.041], [1.937, 2.275, 3.003], [2.645, 3.985, 12.308], [10.361, 5.407, 8.713], [11.638, 4.831, 1.138], [7.498, 2.316, 5.15], [3.313, 0.912, 1.719], [8.757, 2.941, 7.036], [7.769, 3.596, 0.64], [2.659, 10.153, 11.731], [4.439, 6.989, 10.964], [8.9, 11.828, 7.213], [0.42, 7.919, 2.666], [1.913, 9.73, 9.376], [3.453, 0.283, 8.591], [7.09, 5.226, 9.685], [0.134, 1.367, 11.629], [12.338, 3.447, 10.747], [0.463, 1.289, 4.522], [9.66, 0.072, 0.066], [5.594, 3.533, 10.018], [3.147, 10.496, 3.092], [12.134, 10.251, 6.537], [4.672, 3.546, 6.946], [10.128, 3.726, 10.279], [4.542, 0.421, 10.706], [10.314, 6.285, 4.632], [12.431, 6.254, 5.612], [6.314, 10.067, 0.806], [11.458, 7.123, 9.862], [6.488, 1.388, 9.907], [3.554, 10.595, 8.048], [3.079, 8.047, 12.494], [7.394, 7.956, 1.234], [0.728, 8.162, 6.752], [11.313, 6.802, 12.291], [4.543, 5.281, 12.513], [2.869, 8.39, 5.84], [6.261, 8.358, 7.96], [8.894, 1.1, 3.801], [4.37, 7.233, 7.17], [2.364, 11.423, 1.16], [11.594, 0.918, 1.065], [5.373, 9.904, 2.995], [10.681, 10.81, 8.295], [9.668, 10.359, 3.604], [4.793, 5.554, 3.48], [1.107, 7.54, 8.99], [8.372, 10.312, 5.557], [5.348, 1.154, 2.82], [5.599, 10.302, 9.033], [6.496, 7.428, 10.02], [4.125, 1.342, 6.567], [0.966, 12.122, 6.091], [0.284, 4.282, 6.83], [5.684, 3.311, 12.34], [9.878, 8.726, 8.932], [8.406, 8.461, 7.007], [3.612, 4.055, 8.934], [0.228, 10.132, 11.654], [7.235, 11.988, 8.842], [4.236, 5.41, 5.706], [3.199, 6.375, 9.068], [1.265, 0.75, 8.081], [6.217, 10.914, 4.953], [8.565, 4.95, 11.488]]}}, "run_times": ["melt and quenches on learned NEPs in LAMMPS, and an anneal on PET-MAD-S 1.6, 6 runs (151 atoms): 7,262 to 8,896 s each on 4 vCPUs (AMD EPYC).", "r²SCAN+rVV10 relaxation in VASP, 6 runs (151 atoms): 440 to 1,036 s each on 16 vCPUs (AMD EPYC, Intel Xeon).", "r²SCAN response to a field in VASP, with no result: 1,629 s on 16 vCPUs (Intel Xeon).", "r²SCAN+rVV10 elastic constants in VASP, 6 runs (151 atoms): 670 to 1,041 s each on 16 vCPUs (AMD EPYC, Intel Xeon).", "HSE06 levels in VASP, 4 runs (151 atoms): 60 to 95 s each on 16 vCPUs (AMD EPYC, Intel Xeon).", "r²SCAN optical spectrum in VASP, 4 runs (151 atoms): 255 to 306 s each on 16 vCPUs (AMD EPYC, Intel Xeon).", "r²SCAN response to a field in VASP, 3 runs (151 atoms): 581 to 964 s each on 16 vCPUs (AMD EPYC, Intel Xeon).", "r²SCAN+rVV10 force constants in VASP, 3 runs (151 atoms): 457 to 588 s each on 16 vCPUs (AMD EPYC, Intel Xeon)."]}